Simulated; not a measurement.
{"formula": "CsRhUS3", "space_group": "Cmcm", "property": "band gap", "method": {"name": "HSE06, without phonons or spin–orbit coupling", "program": "dft", "known_error": "In our tests HSE06 left no gap in two magnets that are measured to have one of about 1 eV or more."}, "notes": ["The calculation keeps the crystal's symmetry, so it could miss a gap that needs orbitals or charges to order, or atoms to pair.", "The remaining notes are on the crystal's structure and ground state.", "A partly filled 5f shell has several states in r²SCAN, and a calculation can end in one that is up to 0.1 eV per atom above the lowest, with another gap and another ranking of the magnetic orders.", "The ground state's moments on uranium are the spins alone, without the orbital moments that spin–orbit coupling brings. The real moments on uranium, and their order, may be quite different, or they may vanish.", "r²SCAN puts the filled 5f levels of uranium too high and the empty ones too low, which can close a gap.", "r²SCAN+rVV10 can give a metal moments that are too large, or that the real one lacks, and can choose the wrong order."], "structure": {"cell": {"a": 3.744, "b": 15.551, "c": 10.218}, "sites": [["Cs", "4c", 0, 0.2604, 0.25], ["Rh", "4c", 0, 0.5359, 0.25], ["U", "4a", 0, 0, 0], ["S", "4c", 0, 0.9487, 0.25], ["S", "8f", 0, 0.3805, 0.5511]], "relaxed_in": "r²SCAN+rVV10", "starting_structure": "a calculated one from the Open Quantum Materials Database"}, "values": {"band_gap_eV": 0.0}, "ground_state": {"method": "r²SCAN+rVV10", "program": "dft", "energy_above_hull_meV_per_atom": 14, "band_gap_eV": 0.0, "band_gap_with_spin_orbit_eV": 0.0, "magnetic_order": "antiferromagnetic"}, "run_times": {"this_property": ["HSE06 single point with band energies, 3 runs (24 atoms, 24 k-points, bands at 9 k-points, spin-polarised): 33 to 38 min each on 32 vCPUs (Intel Xeon), summing to 1.8 h.", "PBEsol+U single point, 3 runs (24 atoms, 6 k-points, spin-polarised): 38 s to 2.0 min each on 4 vCPUs (Intel Xeon), summing to 3.5 min.", "PBEsol+U search for the lowest filling of the orbitals (24 atoms, 6 k-points, spin-polarised, light settings): 7.3 min on 4 vCPUs (Intel Xeon).", "HSE06 single point with band energies, with its SCF unconverged, 2 runs (24 atoms, 24 k-points, bands at 9 k-points, spin-polarised): 5.2 to 6.3 min each on 32 vCPUs (Intel Xeon).", "Together these used 63 vCPU-hours."]}}